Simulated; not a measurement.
{"formula": "LaF3", "space_group": "P6_3/mmc", "property": "dielectric response", "method": {"name": "r²SCAN perturbation theory, at 0 K", "program": "dft", "known_error": "In our tests against measurements, in r²SCAN, electronic permittivities of main-group and closed-shell compounds were typically 4% too high (65 crystals), and static ones under 20 were 4% off (85, mostly measured at room temperature)."}, "notes": ["The indices and the reflectance, at normal incidence, hold well below the gap and above the vibrations, and the polarisability is by Clausius and Mossotti's relation. A single permittivity is a mean over directions, and the single index and the reflectance follow from the mean electronic permittivity. The principal indices are listed lowest first, and the birefringence is their spread.", "Tensors have x along a and y in the plane of a and b, and a Born tensor is that of the atom at its site's listed position, with a row for each direction of the field. An element's sites are numbered in the structure's order.", "The listed frequencies are harmonic, at Γ and transverse, with each degenerate set given once. Stability away from Γ wasn't calculated.", "The remaining notes are on the crystal's structure and ground state.", "A real form can lie above another if it is made at high pressure or temperature. DFT can also misrank two forms, as r²SCAN puts rutile above anatase, and hcp Co above bcc.", "The gap of a halide in r²SCAN is typically 25 to 35% too narrow, by our tests."], "caution": "The crystal's structure or ground state is in some doubt; see the notes after the results.", "structure": {"cell": {"a": 4.159, "c": 7.341}, "sites": [["La", "2c", "1/3", "2/3", 0.25], ["F", "2b", 0, 0, 0.25], ["F", "4f", "1/3", "2/3", 0.58]], "relaxed_in": "r²SCAN", "starting_structure": "a calculated one from the Materials Project"}, "values": {"static_permittivity": 16.3, "electronic_permittivity": 2.76, "ionic_permittivity": 13.6, "refractive_index": 1.66, "principal_refractive_indices": [1.658, 1.658, 1.668], "birefringence": 0.009, "reflectance_below_the_gap": 0.062, "electronic_polarisability_Å3_per_formula_unit": 4.86, "static_permittivity_tensor": [[16.7, 0, 0], [0, 16.7, 0], [0, 0, 15.5]], "electronic_permittivity_tensor": [[2.75, 0, 0], [0, 2.75, 0], [0, 0, 2.78]], "born_charges_e": [{"site": "La", "mean": 4.16, "tensor": [[4.15, 0, 0], [0, 4.15, 0], [0, 0, 4.19]]}, {"site": "F1", "mean": -1.42, "tensor": [[-1.8, 0, 0], [0, -1.8, 0], [0, 0, -0.66]]}, {"site": "F2", "mean": -1.37, "tensor": [[-1.17, 0, 0], [0, -1.17, 0], [0, 0, -1.76]]}], "infrared_active_frequencies_cm-1": [134, 149, 234, 364], "permittivity_that_each_adds": [2.46, 8.83, 1.79, 0.49], "other_optical_frequencies_cm-1": [68, 136, 143, 238, 240, 257, 258, 368, 395, 451], "highest_polar_longitudinal_frequency_cm-1": 462}, "measured": ["Measured on LaF3 (P-3c1): refractive index 1.613 (at 435 nm).", "Measured on LaF3 (P-3c1): refractive index 1.639 (single crystal, at 325 nm, 300 K).", "Measured on LaF3 (P-3c1): refractive index 1.592 (single crystal, at 1064 nm, 300 K).", "Measured on LaF3 (hexagonal, P-3c1): static permittivity 13."], "ground_state": {"method": "r²SCAN", "program": "dft", "energy_above_hull_meV_per_atom": 19, "magnetic_order": "none"}, "notes_on_the_results": {"notes": ["Of the 13.6 that the ions add to the mean permittivity, 8.83 comes from the vibration at 149 cm⁻¹ (kinetic energy 74% F and 26% La), 2.46 from that at 134 cm⁻¹ (82% F and 18% La) and 1.79 from that at 234 cm⁻¹ (89% F and 11% La). The polar vibrations' mean frequency, weighted by what each adds and taken over inverse squares, is 154 cm⁻¹.", "The lowest optical vibration's kinetic energy is 94% La, and the highest one's 100% F.", "The structure's symmetry forbids piezoelectricity.", "The remaining notes are on the crystal's structure and ground state.", "The crystal lies 19 meV per atom above another structure of this formula, a measured one (COD 9017319) in space group P-3c1."]}, "run_times": {"this_property": ["r²SCAN DFPT Γ-point phonons, permittivity and Born charges with their ground state (8 atoms, 108 k-points, further k-points of its own for the field's response): 25 s on 4 vCPUs (AMD EPYC)."]}}